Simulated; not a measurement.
{"material": "amorphous C₈₂H₁₈ at 2.656 g/cm³", "family": "covalent amorphous films", "design": {"base": "C", "second": "H", "second_percent": 18, "third": null, "third_percent": 0, "fourth": null, "fourth_percent": 0, "packing": 86}, "nominal_atomic_percent": {"C": 82.0, "H": 18.0}, "method": "One cell of this glass, which learned potentials quenched from the melt and DFT then relaxed. One cell's values scatter about the glass's. Springs hindered gas molecules from forming while it was hot, and where there is Si they also hinder any O from bonding to C or H. The density is an input. So fast a quench leaves far more dangling bonds than a real film has, and the composition may really crystallise or unmix. VASP then calculated the cells in r²SCAN+rVV10 at one k-point, without spin. A cell counts as relaxed if no force is over 0.15 eV/Å. A learned potential proposes how the ions follow a strain or a field, and directions in which it slides are pinned. That can leave one cell's modulus a fifth too high. The moduli are Voigt's averages, an upper bound. Neighbours are counted within 0.4 Å of the sum of their covalent radii but not across four-membered rings, and their means are over the atoms other than hydrogen. The mean bond length averages each kind of bond's median, and leaves out bonds to hydrogen. The formation energy is from the elements' crystals and molecules, whose runs had their own cutoff and k-meshes, with no correction. The electrons' responses are plain r²SCAN's. The spectrum is of independent electrons on a finer mesh, with the empty bands raised by HSE06's shift. The index is at 633 nm, from ε∞ in a finite field, with that spectrum's dispersion. A defect's absorption can pull a cell's index below √ε∞.", "check_against_measurements": {"summary": "Against measurements on deposited films, at their measured densities, this method's mean error, and its root-mean-square error in a change, were: Young's modulus 15% high and 31% (9 cases, and 4 with no value); index 31% high and 76% (10 cases, and 7 with no value); dielectric constant κ 4% low and 23% (13 cases, and 1 with no value). Over amorphous materials of all sorts, they were 1% high and 2% for 50 bond lengths, and 1% high and 13% for 53 coordination numbers. The index did no better than predicting no change. No formation energy or thermal conductivity was compared.", "properties": {"Young's modulus": {"bar": "missed, with an error in a change of 31%, against a bar of 22% and 143% for predicting no change", "least_change_taken_as_resolved": "37%"}, "dielectric constant κ": {"bar": "missed, with an error in a change of 23%, against a bar of 15% and 40% for predicting no change", "least_change_taken_as_resolved": "27%"}, "mean bond length": {"bar": "missed, with an error in a change of 2.7% among films, against a bar of 2% and 22% for predicting no change", "least_change_taken_as_resolved": "4%"}, "mean coordination number": {"bar": "missed, with an error in a change of 13% (15% among films), against a bar of 10% and 69% for predicting no change", "least_change_taken_as_resolved": "17%"}}, "failed": {"refractive index": "an error in a change of 76%, against a bar of 3.5% and 18% for predicting no change"}}, "atoms_in_the_cell": {"C": 91, "H": 20}, "density_g_per_cm3": 2.656, "youngs_modulus_gpa": 419.221, "mean_coordination": 3.385, "mean_bond_length_angstrom": 1.474, "formation_energy_ev_per_atom": 0.434, "pressure_gpa": 13.917, "bulk_modulus_gpa": 271.373, "shear_modulus_gpa": 168.696, "failures": [], "structure_from_the_learned_potential": {"cubic_cell_side_angstrom": 8.862, "positions_angstrom": {"C": [[0.817, 5.769, 6.082], [1.847, 2.219, 6.739], [2.96, 5.533, 4.733], [3.302, 8.585, 6.716], [6.628, 1.098, 6.605], [0.162, 2.539, 0.506], [1.264, 0.888, 6.937], [5.48, 4.082, 1.929], [4.524, 3.248, 2.533], [3.361, 6.09, 3.337], [0.918, 6.102, 0.41], [6.029, 4.959, 7.164], [0.034, 7.657, 4.666], [1.706, 4.482, 2.63], [3.21, 2.322, 6.47], [6.158, 1.058, 3.067], [6.676, 2.185, 0.965], [8.777, 3.903, 0.259], [5.951, 7.683, 1.496], [0.786, 5.251, 3.609], [7.565, 6.585, 8.116], [1.505, 2.013, 0.577], [6.992, 5.302, 8.138], [3.205, 8.339, 4.289], [1.333, 4.685, 7.105], [1.323, 2.448, 3.789], [3.938, 4.32, 4.925], [5.781, 5.819, 6.091], [1.073, 4.789, 8.63], [1.398, 7.461, 2.424], [4.265, 1.276, 8.276], [2.691, 5.416, 2.088], [7.445, 4.337, 0.287], [7.806, 0.966, 5.461], [6.91, 7.583, 7.347], [2.283, 3.347, 3.381], [3.837, 3.656, 6.417], [1.791, 8.54, 6.629], [0.3, 6.762, 3.392], [8.679, 6.952, 0.06], [8.607, 4.237, 3.77], [5.416, 8.838, 1.003], [2.949, 0.802, 4.233], [7.845, 6.686, 2.695], [4.319, 6.034, 0.444], [5.301, 8.171, 5.529], [1.52, 5.181, 4.895], [3.857, 2.167, 0.334], [5.671, 5.49, 2.329], [7.329, 4.634, 3.725], [0.787, 8.677, 1.627], [6.392, 4.162, 4.603], [5.243, 5.089, 4.815], [7.101, 0.097, 7.672], [1.708, 6.41, 1.463], [4.642, 0.025, 8.75], [7.866, 2.302, 4.84], [1.758, 0.723, 1.013], [4.351, 1.996, 1.733], [0.956, 3.293, 6.756], [3.703, 3.436, 3.674], [7.048, 5.621, 2.799], [7.892, 1.702, 0.512], [3.985, 1.125, 6.819], [7.059, 7.813, 2.404], [6.077, 7.171, 6.286], [3.378, 6.447, 5.796], [7.177, 0.0, 3.266], [3.818, 7.807, 5.512], [6.472, 3.553, 1.027], [8.72, 8.251, 0.51], [2.891, 4.616, 7.273], [5.705, 1.277, 1.647], [5.309, 0.752, 5.998], [3.452, 5.011, 0.889], [3.345, 5.965, 7.058], [7.952, 8.678, 4.482], [4.902, 5.97, 3.548], [7.899, 0.365, 8.798], [5.343, 6.447, 1.271], [3.907, 6.664, 8.117], [5.292, 3.641, 7.148], [1.691, 1.153, 3.897], [3.998, 7.978, 7.928], [2.855, 7.527, 3.139], [0.76, 7.396, 6.065], [2.597, 2.827, 0.176], [8.85, 2.903, 4.035], [2.588, 4.273, 8.778], [6.462, 2.668, 6.712], [6.837, 3.091, 5.347]], "H": [[8.805, 7.623, 6.722], [7.247, 3.009, 7.39], [5.24, 0.745, 3.559], [3.648, 1.356, 2.266], [3.545, 1.597, 4.666], [2.726, 0.304, 0.848], [5.664, 8.178, 4.517], [0.145, 0.418, 2.268], [5.281, 6.967, 3.681], [5.243, 1.398, 5.132], [5.058, 3.45, 8.183], [0.302, 0.939, 7.4], [1.521, 4.111, 5.134], [8.772, 3.078, 6.751], [0.954, 0.394, 3.88], [3.449, 7.915, 2.295], [6.413, 2.019, 3.472], [8.733, 0.874, 6.015], [8.615, 5.534, 5.965], [1.053, 4.083, 1.868]]}}, "structure_relaxed_by_dft": {"cubic_cell_side_angstrom": 8.862, "positions_angstrom": {"C": [[0.82, 5.765, 6.103], [1.834, 2.216, 6.735], [2.967, 5.537, 4.735], [3.299, 8.609, 6.711], [6.629, 1.111, 6.594], [0.154, 2.544, 0.575], [1.271, 0.894, 6.979], [5.216, 4.183, 1.722], [4.489, 3.226, 2.562], [3.38, 6.108, 3.338], [0.951, 6.097, 0.409], [6.033, 4.966, 7.137], [0.059, 7.645, 4.661], [1.743, 4.505, 2.63], [3.198, 2.331, 6.43], [6.151, 1.043, 3.096], [6.658, 2.233, 0.996], [8.777, 3.906, 0.286], [5.984, 7.723, 1.492], [0.806, 5.253, 3.598], [7.589, 6.589, 8.091], [1.501, 2.021, 0.649], [7.008, 5.31, 8.094], [3.177, 8.333, 4.303], [1.34, 4.674, 7.126], [1.309, 2.416, 3.694], [3.95, 4.334, 4.92], [5.788, 5.832, 6.066], [1.12, 4.77, 8.654], [1.412, 7.442, 2.419], [4.276, 1.308, 8.265], [2.758, 5.425, 2.076], [7.431, 4.336, 0.234], [7.816, 0.964, 5.459], [6.913, 7.604, 7.347], [2.285, 3.321, 3.369], [3.843, 3.671, 6.384], [1.802, 8.55, 6.646], [0.309, 6.742, 3.388], [8.719, 6.944, 0.019], [8.617, 4.214, 3.708], [5.44, 0.015, 0.999], [2.888, 0.772, 4.241], [7.848, 6.667, 2.67], [4.35, 6.086, 0.438], [5.296, 8.181, 5.526], [1.516, 5.165, 4.907], [3.835, 2.122, 0.379], [5.652, 5.522, 2.291], [7.324, 4.588, 3.656], [0.768, 8.643, 1.634], [6.4, 4.144, 4.569], [5.258, 5.097, 4.789], [7.093, 0.119, 7.685], [1.769, 6.408, 1.443], [4.672, 0.052, 8.739], [7.879, 2.302, 4.825], [1.749, 0.72, 1.102], [4.323, 1.96, 1.767], [0.932, 3.28, 6.775], [3.728, 3.425, 3.699], [7.047, 5.597, 2.75], [7.888, 1.7, 0.577], [3.988, 1.143, 6.814], [7.08, 7.816, 2.389], [6.077, 7.186, 6.283], [3.374, 6.449, 5.816], [7.193, 8.859, 3.269], [3.813, 7.822, 5.522], [6.408, 3.586, 0.937], [8.735, 8.239, 0.496], [2.902, 4.599, 7.289], [5.699, 1.303, 1.681], [5.3, 0.765, 5.995], [3.677, 4.898, 0.953], [3.324, 5.965, 7.084], [7.969, 8.672, 4.479], [4.914, 5.987, 3.537], [7.892, 0.371, 8.834], [5.362, 6.512, 1.252], [3.863, 6.698, 8.147], [5.286, 3.639, 7.124], [1.674, 1.108, 3.722], [3.989, 8.009, 7.928], [2.859, 7.534, 3.131], [0.776, 7.399, 6.076], [2.591, 2.807, 0.257], [8.844, 2.878, 3.977], [2.648, 4.225, 8.804], [6.471, 2.67, 6.707], [6.856, 3.099, 5.344]], "H": [[8.82, 7.642, 6.73], [7.245, 3.011, 7.403], [5.227, 0.725, 3.581], [3.645, 1.295, 2.312], [3.337, 1.56, 4.857], [2.709, 0.282, 0.901], [5.665, 8.194, 4.515], [0.083, 0.348, 2.266], [5.31, 6.976, 3.684], [5.22, 1.411, 5.125], [5.045, 3.439, 8.155], [0.292, 0.941, 7.406], [1.508, 4.094, 5.141], [8.755, 3.049, 6.873], [0.926, 0.357, 3.77], [3.461, 7.96, 2.31], [6.407, 1.997, 3.52], [8.73, 0.894, 6.019], [8.612, 5.541, 5.989], [1.103, 4.123, 1.853]]}}, "run_times": ["melt and quenches on learned NEPs in LAMMPS, and an anneal on PET-MAD-S 1.6, 6 runs (111 to 112 atoms): 6,472 to 8,138 s each on 4 vCPUs (AMD EPYC).", "r²SCAN+rVV10 relaxation in VASP, 5 runs (111 to 112 atoms): 247 to 1,409 s each on 16 vCPUs (AMD EPYC, Intel Xeon).", "a step, with no result, 3 runs: 42 to 63 s each on 16 vCPUs (AMD EPYC, Intel Xeon).", "r²SCAN+rVV10 elastic constants in VASP, 5 runs (111 to 112 atoms): 577 to 995 s each on 16 vCPUs (AMD EPYC).", "HSE06 levels in VASP, 3 runs (111 to 112 atoms): 262 to 380 s each on 16 vCPUs (AMD EPYC, Intel Xeon).", "r²SCAN optical spectrum in VASP, 3 runs (111 to 112 atoms): 322 to 727 s each on 16 vCPUs (AMD EPYC, Intel Xeon)."]}